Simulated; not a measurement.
{"formula": "Ca2CoSbO6", "space_group": "P2_1/c", "property": "refractive index and optical absorption", "method": {"name": "r²SCAN+U by independent particles, moved to HSE06's gap, without excitons, local fields, phonons or spin–orbit coupling", "program": "dft", "known_error": "We have no test on magnets, and in our tests on 54 other crystals with direct gaps over 1.2 eV, it missed the refractive index measured below the gap by 3% on average."}, "notes": ["In a magnet one shift for all transitions is crude, and those within an ion's own shell, which colour many such crystals, are missing. If p, d or f levels of Sb form a band edge, spin–orbit coupling mixes them, which can brighten a weak or forbidden transition, though not one that parity forbids, and can shrink the spread between polarisations.", "The onsets share the error of HSE06's gap. In our tests on 44 magnetic insulators of 3d metals, HSE06 missed the measured gap, mostly an edge of absorption, by 0.7 eV on average, and was usually too wide.", "The remaining notes are on the crystal's structure and ground state.", "In our tests on oxides, the gap in r²SCAN with a U missed measured ones by 0.5 eV on average, and was about as often too wide as too narrow.", "r²SCAN+U can choose the wrong magnetic order, or give one to a crystal that really has none."], "values": {"refractive_index_at_long_wavelengths": 2.1, "electronic_permittivity": 4.39, "refractive_index_at_589_nm": 2.21, "refractive_index_at_589_nm_by_polarisation": {"at 44° from c": 2.14, "along b": 2.22, "at 10° from a": 2.27}, "birefringence_at_long_wavelengths": 0.099, "birefringence_at_589_nm": 0.133, "abbe_number": 10, "onset_of_direct_absorption_at_1_per_μm_eV": 3.08, "onset_above_band_gap_eV": 0.21, "onset_of_direct_absorption_at_10_per_μm_eV": 3.28, "direct_absorption_at_589_nm_per_μm": 0, "efficiency_of_an_ideal_solar_cell_0.5_μm_thick_by_direct_absorption_percent": 4.1}, "structure": {"cell": {"a": 5.37, "b": 5.547, "c": 9.397, "beta": 124.2}, "sites": [["Ca", "4e", 0.235, 0.0523, 0.749], ["Co", "2a", 0, 0, 0], ["Sb", "2d", 0.5, 0, 0.5], ["O", "4e", 0.1583, 0.2009, 0.4518], ["O", "4e", 0.2465, 0.7035, 0.4534], ["O", "4e", 0.3462, 0.0274, 0.2544]], "relaxed_in": "r²SCAN+U (U = 2.3 eV on Co)", "starting_structure": "a calculated one from the Alexandria database"}, "ground_state": {"method": "r²SCAN+U", "program": "dft", "energy_above_hull_meV_per_atom": 39, "magnetic_order": "antiferromagnetic", "kind_of_order_is_decided_in_this_method": false}, "notes_on_the_results": {"notes": ["Every transition is moved up by 1.20 eV, which makes the least direct gap 2.87 eV, as in HSE06. That is also its band gap.", "The transition across r²SCAN+U's least direct gap is weak: its Kane energy 2|p|²/m is 0.02 eV, as a mean over polarisations. No transition at that point up to 3.0 eV higher has a mean Kane energy of 1 eV.", "Some polarisation reaches 1 per μm at 3.02 eV, and at 3.12 eV all of them do, a spread of 0.10 eV. The first polarisation lies at 33° from b and the last nearly perpendicular to the ab plane, 83° apart.", "Up to 10 eV, the mean ε₂, smoothed, has peaks of 3.8 at 3.6 eV and 2.4 at 5.7 eV.", "Sunlight (AM1.5G) offers 2.6 mA/cm² above the band gap of 2.87 eV, of which a film 500 nm thick on a mirror, with no reflection at its front, absorbs 1.7. With only the radiative loss of a perfect absorber with that gap, a film's efficiency would be 4.1%."]}, "run_times": {"this_property": ["HSE06 single point (40 atoms, 16 k-points, spin-polarised): 69 s on 32 vCPUs (AMD EPYC).", "r²SCAN+U single point with independent-particle optics, 2 runs (40 atoms, 96 k-points, spin-polarised): 3.4 min (1 k-point for the optics, 114 empty bands) and 1.7 h (166 empty bands) on 16 vCPUs (AMD EPYC).", "Together these used 29 vCPU-hours."]}}